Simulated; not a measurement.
{"formula": "Ca6Al7O16", "space_group": "I-43d", "property": "a calculation that gave no result", "of": {"calculation": "a search for hops corrected by DFT", "settings": {"ion": "O", "by": "vacancy", "directions": 1}}, "method": {"name": "a search for hops corrected by DFT, for the crystal as relaxed in r²SCAN", "program": "UPET 0.3.1, and the DFT code"}, "structure": {"cell": {"a": 11.996}, "sites": [["Ca", "24d", 0.1119, 0, 0.25], ["Al", "12a", 0.375, 0, 0.25], ["Al", "16c", 0.233, 0.233, 0.233], ["O", "16c", 0.0661, 0.0661, 0.0661], ["O", "48e", 0.0353, 0.0558, 0.65]], "relaxed_in": "r²SCAN", "starting_structure": "a calculated one from the Materials Project"}, "ground_state": {"method": "r²SCAN", "program": "dft", "energy_above_hull_meV_per_atom": 0, "magnetic_order": "none"}, "notes_on_the_results": {"notes": ["No barrier is given for O by vacancies, since DFT didn't settle the saddle in 10 steps from the learned potential's structure. The search ran in the learned potential PET-MAD, in a supercell of 58 atoms that repeats every 10.4 Å, with the crystal's lattice held. The vacancy is neutral, since the crystal is a metal. As the potential relaxes it in this supercell, without DFT, the vacancy is lowest at O2. It is 0.26 eV higher at O1. In r²SCAN, O1 is the lowest, and O2 is 0.33 eV higher. Energies are counted from the vacancy's lowest form, and the potential's values, in the same supercell, are in brackets. Those values and all of the potential's other figures below come from structures that the potential relaxed and DFT didn't. The potential's figures are counted from its own lowest form, which it puts 0.26 eV below the one that is lowest in r²SCAN. The vacancy's hops calculated in r²SCAN are one from O1 to O2, of 3.00 Å, with its saddle at 2.03 eV (3.14); one from O2 to O2, of 2.75 Å along ⟨210⟩, at 2.58 eV (3.26). DFT's steps broke off before they had settled the saddle at 2.58 eV, so that energy is only the last step's, and is no result. The potential's own energies, on structures that it relaxed and DFT didn't, give 3.26 eV in this supercell. DFT has no energy for the saddle that limits the path, so none of its figures counts as a value. In the supercell the potential has 3.14 eV for the saddle that limits its own easiest path, and on the same structures, with no atom moved, a second potential, PET-OMat, has 2.35 eV.", "The remaining notes are on the crystal's structure and ground state.", "The ground state's Fermi level lies about 0.9 eV above a gap of about 4.0 eV, with 2 electrons between them for every 58 atoms."]}, "run_times": {"this_calculation": ["The learned potential PET-MAD, relaxations and nudged elastic bands for a vacancy's hops, then single points of the smaller cell in PET-OMat (57 atoms, at least 6 paths, minima and saddles relaxed again with 231 atoms): 12 min on 16 vCPUs (Intel Xeon).", "The learned potential PET-MAD, finite-difference Hessian to precondition DFT's steps, 4 runs (57 atoms): 31 to 39 s each on 4 vCPUs (Intel Xeon), summing to 2.3 min.", "r²SCAN single point, 18 runs (57 atoms, 4×4×4 k-mesh): 37 s to 2.3 min each on 16 vCPUs, summing to 26 min.", "Together these used 10 vCPU-hours."]}}